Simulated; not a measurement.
{"formula": "CaWO4", "space_group": "I4_1/a", "property": "a calculation that gave no result", "of": "the paramagnet's gap, local moments and mass enhancement, from its d electrons' repulsion", "method": {"name": "DFT+DMFT, starting from the crystal as relaxed in r²SCAN", "program": "Quantum ESPRESSO 7.5", "settings": {"double_counting": "following", "kelvin": 600, "anion_u": true}, "in_general": "Dynamical mean-field theory solves open d shells' density–density repulsion by quantum Monte Carlo, without magnetic order, spin–orbit coupling or correlations between atoms. It starts from DFT, with a fixed U lowering anions' p levels. U is from linear response (±0.5 eV), and J 70% of the atom's. Gaps are mostly within 1 eV of measurement (Fe₂O₃'s is nearly doubled), γ within about threefold. Some Mott insulators stay metallic. Its bands are r²SCAN's, or PBEsol's if that loop fails, lets a d count run away or loses a high spin. In our tests its gaps on r²SCAN's and PBEsol's bands differed by up to about 0.8 eV, either way. On r²SCAN's its γ was lower in 9 of 10 metals, typically by 15%, and so further below measurement in 8. On r²SCAN's bands over a third of the high-spin oxides of Mn, Fe and Co didn't settle, and so got no values. On PBEsol's, the fluoride MnF₂'s gap is 2 to 4 eV too narrow. Quantum ESPRESSO gives the bands and U. TRIQS gives the orbitals and lattice sums, and w2dynamics the Monte Carlo, which TRIQS repeats. Our own scripts run the loop, fit the self-energy, and derive gaps, masses and γ."}, "notes": ["Its times may leave out other runs that it had begun."], "structure": {"origin_choice": 2, "cell": {"a": 5.241, "c": 11.345}, "sites": [["Ca", "4a", 0, 0.25, 0.125], ["W", "4b", 0, 0.25, 0.625], ["O", "16f", 0.1539, 0.0086, 0.7109]], "relaxed_in": "r²SCAN", "starting_structure": "a measured one from the Crystallography Open Database"}, "notes_on_the_results": {"notes": ["In PBEsol without spin, the d shell of W has under 0.25 states in the nearest 1.5 eV of the filled bands or of the empty ones. That is this method's cut-off, so it finds no open shell to correlate."]}, "run_times": {"this_calculation": ["Quantum ESPRESSO, PBEsol ground state with its orbital projections (12 atoms): 24 s on 16 vCPUs (AMD EPYC)."]}}